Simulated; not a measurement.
{"material": "amorphous Al₀.₆Sc₀.₄O₁.₂₉N₀.₁₄ on monolayer WS₂", "family": "amorphous insulators on monolayer channels", "design": {"channel": "WS2", "host": "Al", "guest": "Sc", "share": 0.4, "nitrogen": 0.1}, "what": "one periodic stack of amorphous Al₀.₆Sc₀.₄O₁.₂₉N₀.₁₄ and monolayer WS₂, with two interfaces", "formula": "Al33Sc22W12H8N9O73S24", "method": "A stack is periodic, with one perfect trigonal prismatic sheet of 12 formula units between the two faces of a film of the insulator. The film was melted and quenched alone by the learned potential PET-MAD, with every mass set to 25 u, and four hydrogens on each face, which extra anions balance (two H₂O in an oxide). Restraints kept it within 21 Å, the anions apart, and each hydrogen on an anion near its face. That potential, with D3's dispersion, laid the sheet on the film and set the stack's height. Then r²SCAN+rVV10 relaxed its atoms for up to about eight steps at Γ, and r²SCAN at one other k-point lined up the sheet and the film's middle by the potentials at their atoms. The insulator's edges are medians over 6 cells of the glass alone, which PET-MAD quenched and r²SCAN relaxed. They are from PBE0 with 1/ε∞ of exact exchange, in one snapshot of PET-MAD's zero-point and 300 K vibrations. The sheet is cut from the 2H crystal, as r²SCAN+rVV10 relaxes that. Its edges are the free sheet's in HSE06, each moved as spin–orbit coupling moves r²SCAN's. The code is our DFT code, but for the crystal, the spin–orbit shifts and the glass's ε∞, which are VASP's.", "check_against_measurements": {"summary": "This method failed its check, against 20 barriers for holes by photoemission on MoS₂ and WS₂ of one or more layers. A change of insulator was 1.31 eV off (root mean square), where 0.5 was allowed and predicting no change gives 1.28. The values were 1.0 eV off, and the worst, one each of TiO₂ and ZnO, 2.5 eV. Three changes of channel on silica were 0.95 eV off, against 0.57. Six conduction edges by internal photoemission were from 0.4 eV too low to 1.4 eV too high. These figures are from before hydrogen was tethered to the anions in the melt. The channel's gap, which the barrier for electrons subtracts, is unchecked, as are the density, the permittivity and the bonds.", "properties": {}}, "caveats": ["The barriers rest on the dipoles of the film's faces, which the potential and the assumed amount of hydrogen set, and the standard errors leave that out. The potential feels no long-range field, and nothing keeps a film unpolarised. So a stack's barriers are for the film's middle, between faces whose own can differ by 2 eV. An insulator that is grown on a sheet may meet it quite differently, and its screening of the sheet's gap isn't included.", "A stack has a gap if r²SCAN gives it over 0.3 eV at its one k-point. The others are averaged in, and the mean is unsound if they are the majority.", "By our own rule, a cell is partly crystallised if its cations' strongest Bragg peak is over half a perfect crystal's. Glassy ones have 0.15 to 0.4 of it, and some lie between.", "The hybrid's gaps of these glasses can miss those of real films by about 2 eV either way. Silica's is 9.9 eV against a measured 8.9 (Afanas'ev and Stesmans, 2000).", "The quick quench leaves defects in some films, such as molecules of water, or silicon with under four anions."], "against_photoemission": "This very pair wasn't compared. In the check's Al₂O₃ on monolayer WS₂, the barrier for holes is 0.32 eV above one group's measured value. Nitrogen moves the valence edge, and this design may miss by another amount.", "this_stack": {"electron_barrier_ev": 1.434, "hole_barrier_ev": 2.404, "r2scan_gap_at_one_k_point_ev": 2.451}, "mean_of_all_stacks": {"electron_barrier_ev": 2.027, "hole_barrier_ev": 1.811, "percent_with_a_gap": 100.0}, "partly_crystallised": false, "strongest_bragg_peak_of_the_cations": 0.221, "closest_pair_across_without_hydrogen": {"atoms": "S–O", "angstrom": 3.09}, "hydrogens_on_no_anion": 0, "oxygens_with_two_or_more_hydrogens": 0, "quench_ps": 14.4, "structure_from_learned_potential": {"lattice_angstrom": [[10.97, 0.0, 0.0], [-5.485, 9.5, 0.0], [0.0, 0.0, 25.577]], "sites_fractional": [["W", 0.1475, 0.6659, 0.0639], ["S", 0.8125, 0.3326, 0.0022], ["S", 0.8158, 0.3326, 0.1248], ["W", 0.3153, 0.0004, 0.0644], ["S", 0.9811, 0.666, 0.0031], ["S", 0.981, 0.6657, 0.1252], ["W", 0.1483, 0.1668, 0.0626], ["S", 0.8145, 0.8312, 0.0026], ["S", 0.8135, 0.8328, 0.1249], ["W", 0.3142, 0.4992, 0.0629], ["S", 0.9805, 0.1646, 0.0012], ["S", 0.98, 0.1643, 0.1222], ["W", 0.4813, 0.8331, 0.0637], ["S", 0.1482, 0.5005, 0.0019], ["S", 0.1458, 0.4967, 0.1231], ["W", 0.4811, 0.3328, 0.0639], ["S", 0.1474, 0.9973, 0.0037], ["S", 0.1474, 0.0014, 0.1243], ["W", 0.6473, 0.6659, 0.0638], ["S", 0.3157, 0.3332, 0.0019], ["S", 0.3131, 0.3333, 0.1242], ["W", 0.8129, 0.998, 0.0628], ["S", 0.4815, 0.6666, 0.0024], ["S", 0.4797, 0.6657, 0.1243], ["W", 0.6474, 0.1662, 0.0639], ["S", 0.314, 0.8334, 0.0031], ["S", 0.3145, 0.8333, 0.1252], ["W", 0.8137, 0.4987, 0.0641], ["S", 0.4803, 0.1656, 0.0028], ["S", 0.4813, 0.1671, 0.1255], ["W", 0.9801, 0.8319, 0.0642], ["S", 0.6478, 0.4995, 0.0028], ["S", 0.6473, 0.5003, 0.1251], ["W", 0.9797, 0.3316, 0.062], ["S", 0.6466, 0.9996, 0.0023], ["S", 0.6482, 0.9996, 0.1248], ["O", 0.9522, 0.4694, 0.2846], ["O", 0.2214, 0.0465, 0.8857], ["O", 0.2058, 0.68, 0.7456], ["Sc", 0.2869, 0.8267, 0.2539], ["O", 0.8063, 0.5307, 0.3511], ["O", 0.4537, 0.1798, 0.6299], ["Al", 0.6888, 0.6404, 0.4584], ["Sc", 0.7292, 0.5725, 0.667], ["O", 0.207, 0.4229, 0.696], ["O", 0.6611, 0.4716, 0.4446], ["Sc", 0.253, 0.5077, 0.3825], ["O", 0.8812, 0.5422, 0.5254], ["Al", 0.6685, 0.8281, 0.5375], ["O", 0.5103, 0.5981, 0.2394], ["O", 0.5694, 0.3007, 0.5412], ["O", 0.2441, 0.7915, 0.5331], ["Sc", 0.2121, 0.0918, 0.8171], ["O", 0.41, 0.7129, 0.3805], ["O", 0.8905, 0.1951, 0.3281], ["Sc", 0.7672, 0.706, 0.3452], ["O", 0.2367, 0.6289, 0.2268], ["O", 0.8029, 0.0799, 0.7809], ["Al", 0.6077, 0.2066, 0.5895], ["Sc", 0.9273, 0.4336, 0.5927], ["O", 0.4261, 0.4934, 0.7615], ["N", 0.9632, 0.6476, 0.8151], ["Sc", 0.1733, 0.9653, 0.3123], ["Al", 0.4318, 0.4007, 0.4527], ["O", 0.0827, 0.2132, 0.5151], ["O", 0.7098, 0.8516, 0.3325], ["Al", 0.9179, 0.2539, 0.3924], ["Al", 0.5615, 0.4563, 0.7805], ["O", 0.4455, 0.2716, 0.4145], ["Al", 0.1743, 0.3591, 0.6311], ["Sc", 0.9975, 0.5415, 0.7519], ["O", 0.3091, 0.9891, 0.7751], ["O", 0.9932, 0.9668, 0.7995], ["Al", 0.3454, 0.869, 0.743], ["Al", 0.5479, 0.8486, 0.3423], ["O", 0.2177, 0.2321, 0.6118], ["O", 0.5624, 0.51, 0.3398], ["Sc", 0.8873, 0.1978, 0.5092], ["Al", 0.3463, 0.0895, 0.4354], ["O", 0.4585, 0.807, 0.281], ["O", 0.7426, 0.769, 0.6983], ["O", 0.4563, 0.6833, 0.6797], ["Al", 0.8605, 0.1952, 0.2607], ["Al", 0.2609, 0.3423, 0.7461], ["N", 0.4597, 0.2781, 0.8101], ["O", 0.3677, 0.3131, 0.2574], ["O", 0.2744, 0.6001, 0.466], ["O", 0.0502, 0.6932, 0.4288], ["O", 0.1998, 0.08, 0.4751], ["Sc", 0.0633, 0.7665, 0.6527], ["N", 0.4589, 0.0266, 0.4627], ["O", 0.549, 0.5104, 0.6247], ["O", 0.767, 0.2422, 0.5535], ["Al", 0.461, 0.7266, 0.4474], ["Al", 0.1063, 0.4789, 0.2602], ["Al", 0.7005, 0.3043, 0.7032], ["O", 0.1654, 0.7557, 0.3159], ["O", 0.9093, 0.624, 0.7105], ["O", 0.7107, 0.2139, 0.2584], ["Al", 0.4346, 0.1638, 0.7517], ["N", 0.9603, 0.1056, 0.4136], ["O", 0.148, 0.8949, 0.2315], ["Sc", 0.4323, 0.3273, 0.5869], ["O", 0.2187, 0.9863, 0.3884], ["O", 0.9629, 0.8554, 0.3293], ["O", 0.6394, 0.8005, 0.6041], ["O", 0.0457, 0.4393, 0.3904], ["O", 0.6862, 0.6399, 0.789], ["Sc", 0.131, 0.0725, 0.6729], ["N", 0.8207, 0.7861, 0.4234], ["O", 0.6211, 0.2837, 0.3342], ["Al", 0.3818, 0.6277, 0.2619], ["O", 0.7333, 0.3544, 0.6356], ["O", 0.2978, 0.2033, 0.7243], ["O", 0.9912, 0.297, 0.6253], ["Sc", 0.0425, 0.8665, 0.4348], ["O", 0.7486, 0.04, 0.6778], ["Al", 0.8061, 0.9422, 0.4385], ["Al", 0.9077, 0.2098, 0.6846], ["O", 0.4921, 0.0113, 0.579], ["Sc", 0.9198, 0.0203, 0.3256], ["O", 0.2531, 0.3543, 0.4317], ["O", 0.386, 0.037, 0.2802], ["O", 0.0167, 0.1487, 0.7103], ["O", 0.6844, 0.4683, 0.2488], ["Al", 0.9726, 0.1093, 0.7793], ["N", 0.0471, 0.2988, 0.2347], ["Sc", 0.256, 0.6322, 0.6745], ["O", 0.5052, 0.8006, 0.5137], ["Al", 0.6096, 0.0586, 0.423], ["Sc", 0.0144, 0.5989, 0.356], ["O", 0.1837, 0.9642, 0.6111], ["O", 0.1264, 0.1289, 0.3046], ["O", 0.0797, 0.5894, 0.6371], ["O", 0.3886, 0.3902, 0.5192], ["O", 0.6381, 0.4182, 0.7247], ["O", 0.9971, 0.8469, 0.5174], ["O", 0.1443, 0.2487, 0.7989], ["N", 0.5717, 0.1341, 0.7259], ["O", 0.5071, 0.8638, 0.7579], ["N", 0.7798, 0.2227, 0.4422], ["Al", 0.7645, 0.4011, 0.2877], ["O", 0.7076, 0.6871, 0.5253], ["Al", 0.7791, 0.9052, 0.6504], ["Al", 0.1969, 0.295, 0.2762], ["O", 0.0538, 0.8902, 0.7071], ["O", 0.5124, 0.5924, 0.4455], ["Al", 0.4884, 0.6294, 0.6205], ["O", 0.8775, 0.68, 0.6126], ["N", 0.2463, 0.4719, 0.3034], ["O", 0.833, 0.0235, 0.2479], ["O", 0.3037, 0.5207, 0.5972], ["O", 0.9421, 0.9842, 0.6168], ["Sc", 0.0795, 0.0315, 0.5561], ["O", 0.311, 0.8604, 0.6718], ["Al", 0.3581, 0.9943, 0.6234], ["Sc", 0.8998, 0.7776, 0.7636], ["O", 0.5768, 0.0231, 0.3534], ["O", 0.877, 0.3367, 0.7196], ["Al", 0.539, 0.4754, 0.2693], ["Al", 0.656, 0.0332, 0.7418], ["Al", 0.6132, 0.4034, 0.3761], ["Sc", 0.5583, 0.704, 0.7473], ["O", 0.6287, 0.9011, 0.4267], ["Sc", 0.7233, 0.3542, 0.4904], ["Al", 0.421, 0.9121, 0.5199], ["O", 0.0428, 0.4302, 0.5273], ["Al", 0.1251, 0.1803, 0.4503], ["Al", 0.5589, 0.1225, 0.3024], ["O", 0.8051, 0.9794, 0.5089], ["Sc", 0.232, 0.4392, 0.5158], ["Sc", 0.1111, 0.6331, 0.4927], ["Al", 0.867, 0.6906, 0.5455], ["H", 0.0476, 0.2795, 0.1959], ["H", 0.3694, 0.2254, 0.2554], ["H", 0.0524, 0.8278, 0.2222], ["H", 0.7403, 0.9416, 0.2457], ["H", 0.8814, 0.6012, 0.8409], ["H", 0.1897, 0.0171, 0.9209], ["H", 0.0499, 0.7058, 0.8378], ["H", 0.5, 0.2559, 0.8422]]}, "structure_after_r2scan": {"lattice_angstrom": [[10.97, 0.0, 0.0], [-5.485, 9.5, 0.0], [0.0, 0.0, 25.577]], "sites_fractional": [["W", 0.0929, 0.6596, 0.0634], ["S", 0.7582, 0.326, 0.0016], ["S", 0.7602, 0.3261, 0.1247], ["W", 0.2599, 0.9932, 0.0639], ["S", 0.9262, 0.6595, 0.0023], ["S", 0.9261, 0.6592, 0.1251], ["W", 0.0927, 0.1598, 0.0629], ["S", 0.7596, 0.8248, 0.0016], ["S", 0.7584, 0.8253, 0.1248], ["W", 0.2595, 0.4929, 0.0629], ["S", 0.9257, 0.1585, 0.0012], ["S", 0.9236, 0.1579, 0.123], ["W", 0.4264, 0.8257, 0.0629], ["S", 0.093, 0.4937, 0.0015], ["S", 0.0912, 0.4914, 0.1238], ["W", 0.4267, 0.3261, 0.0635], ["S", 0.0924, 0.9921, 0.0028], ["S", 0.0924, 0.994, 0.1248], ["W", 0.5928, 0.6587, 0.0631], ["S", 0.2603, 0.3261, 0.0018], ["S", 0.2598, 0.3266, 0.1244], ["W", 0.7585, 0.9912, 0.0626], ["S", 0.4263, 0.6591, 0.0015], ["S", 0.4266, 0.6592, 0.1241], ["W", 0.5929, 0.1594, 0.0635], ["S", 0.2593, 0.8266, 0.0021], ["S", 0.2612, 0.8264, 0.1247], ["W", 0.7593, 0.4925, 0.0635], ["S", 0.4263, 0.1593, 0.0023], ["S", 0.4268, 0.1597, 0.1253], ["W", 0.9256, 0.8257, 0.0637], ["S", 0.5929, 0.4919, 0.0019], ["S", 0.5931, 0.4929, 0.1249], ["W", 0.9253, 0.3258, 0.0623], ["S", 0.5924, 0.9929, 0.0016], ["S", 0.5929, 0.9919, 0.1245], ["O", 0.965, 0.4705, 0.2844], ["O", 0.2323, 0.0471, 0.8874], ["O", 0.2197, 0.6814, 0.7456], ["Sc", 0.2972, 0.8279, 0.2541], ["O", 0.8191, 0.5325, 0.351], ["O", 0.4684, 0.1825, 0.63], ["Al", 0.7022, 0.6421, 0.4582], ["Sc", 0.7441, 0.5748, 0.667], ["O", 0.2204, 0.4238, 0.6969], ["O", 0.6736, 0.473, 0.4442], ["Sc", 0.2684, 0.509, 0.3822], ["O", 0.895, 0.5437, 0.5256], ["Al", 0.6816, 0.8292, 0.5378], ["O", 0.5231, 0.6015, 0.2381], ["O", 0.5841, 0.3036, 0.5416], ["O", 0.2556, 0.791, 0.5329], ["Sc", 0.2257, 0.0932, 0.8182], ["O", 0.4238, 0.7149, 0.3801], ["O", 0.9035, 0.1966, 0.3282], ["Sc", 0.7806, 0.708, 0.3445], ["O", 0.2489, 0.6312, 0.226], ["O", 0.8165, 0.0784, 0.7814], ["Al", 0.6218, 0.2086, 0.5897], ["Sc", 0.9413, 0.4356, 0.593], ["O", 0.4414, 0.494, 0.7616], ["N", 0.9799, 0.65, 0.8146], ["Sc", 0.1875, 0.9698, 0.3124], ["Al", 0.4467, 0.4024, 0.4528], ["O", 0.0973, 0.2152, 0.5154], ["O", 0.7226, 0.8531, 0.3323], ["Al", 0.9317, 0.2558, 0.3925], ["Al", 0.5771, 0.4579, 0.7812], ["O", 0.4588, 0.2725, 0.4143], ["Al", 0.188, 0.361, 0.6318], ["Sc", 0.0117, 0.5433, 0.7507], ["O", 0.3217, 0.9892, 0.7758], ["O", 0.0089, 0.9683, 0.7996], ["Al", 0.3589, 0.8696, 0.7436], ["Al", 0.5607, 0.8505, 0.3417], ["O", 0.2321, 0.2345, 0.6123], ["O", 0.5744, 0.5115, 0.3386], ["Sc", 0.9019, 0.2001, 0.5093], ["Al", 0.3597, 0.0904, 0.4355], ["O", 0.471, 0.8098, 0.2805], ["O", 0.7574, 0.7707, 0.6985], ["O", 0.471, 0.6824, 0.6803], ["Al", 0.8736, 0.1962, 0.2607], ["Al", 0.2761, 0.3436, 0.7466], ["N", 0.4743, 0.2797, 0.8108], ["O", 0.3805, 0.3156, 0.2555], ["O", 0.2881, 0.6017, 0.4656], ["O", 0.0621, 0.6941, 0.4286], ["O", 0.2151, 0.0826, 0.4759], ["Sc", 0.0781, 0.769, 0.6528], ["N", 0.4705, 0.025, 0.4622], ["O", 0.5637, 0.5122, 0.6252], ["O", 0.7809, 0.2445, 0.5536], ["Al", 0.4749, 0.7291, 0.4472], ["Al", 0.1187, 0.4805, 0.2591], ["Al", 0.7137, 0.3056, 0.7033], ["O", 0.1789, 0.7579, 0.3164], ["O", 0.9241, 0.6272, 0.7102], ["O", 0.7239, 0.2152, 0.2581], ["Al", 0.4483, 0.1641, 0.7527], ["N", 0.974, 0.1081, 0.4143], ["O", 0.1586, 0.8974, 0.2322], ["Sc", 0.4459, 0.3292, 0.5871], ["O", 0.2304, 0.9878, 0.3889], ["O", 0.976, 0.8572, 0.3286], ["O", 0.6532, 0.802, 0.6045], ["O", 0.0603, 0.4409, 0.3908], ["O", 0.7015, 0.6419, 0.7891], ["Sc", 0.1449, 0.0745, 0.6734], ["N", 0.8345, 0.7884, 0.4231], ["O", 0.6342, 0.2855, 0.3337], ["Al", 0.3949, 0.6308, 0.2609], ["O", 0.7479, 0.3572, 0.6358], ["O", 0.3124, 0.2048, 0.7246], ["O", 0.005, 0.2984, 0.6255], ["Sc", 0.0555, 0.8677, 0.4355], ["O", 0.7622, 0.041, 0.6781], ["Al", 0.8195, 0.9445, 0.4389], ["Al", 0.9214, 0.211, 0.6847], ["O", 0.5052, 0.0129, 0.5789], ["Sc", 0.933, 0.0217, 0.3255], ["O", 0.2672, 0.3556, 0.4318], ["O", 0.3983, 0.039, 0.2806], ["O", 0.0298, 0.1495, 0.7107], ["O", 0.698, 0.4714, 0.2483], ["Al", 0.9869, 0.11, 0.7797], ["N", 0.0601, 0.2993, 0.2344], ["Sc", 0.2715, 0.6348, 0.6747], ["O", 0.5179, 0.8009, 0.5139], ["Al", 0.6223, 0.0597, 0.4229], ["Sc", 0.0272, 0.5997, 0.3559], ["O", 0.1987, 0.967, 0.6116], ["O", 0.1404, 0.1329, 0.3054], ["O", 0.0924, 0.5892, 0.6387], ["O", 0.4027, 0.3921, 0.5193], ["O", 0.6551, 0.4218, 0.7253], ["O", 0.0107, 0.8492, 0.5177], ["O", 0.1592, 0.2484, 0.7992], ["N", 0.5854, 0.1352, 0.7265], ["O", 0.5201, 0.8641, 0.7584], ["N", 0.7928, 0.2246, 0.4423], ["Al", 0.7772, 0.4024, 0.2868], ["O", 0.7212, 0.6883, 0.5253], ["Al", 0.7929, 0.9066, 0.6507], ["Al", 0.2105, 0.2974, 0.2756], ["O", 0.0678, 0.8919, 0.7071], ["O", 0.5258, 0.5941, 0.4453], ["Al", 0.503, 0.6308, 0.6208], ["O", 0.8926, 0.6833, 0.6126], ["N", 0.2596, 0.4748, 0.3025], ["O", 0.846, 0.0244, 0.2481], ["O", 0.3178, 0.5229, 0.5977], ["O", 0.9561, 0.9862, 0.6172], ["Sc", 0.094, 0.0339, 0.5566], ["O", 0.3249, 0.8617, 0.6721], ["Al", 0.3735, 0.9971, 0.6241], ["Sc", 0.9135, 0.7784, 0.7638], ["O", 0.5902, 0.0249, 0.3532], ["O", 0.8903, 0.3378, 0.7198], ["Al", 0.5516, 0.4782, 0.2677], ["Al", 0.6695, 0.0341, 0.7424], ["Al", 0.6259, 0.4055, 0.3752], ["Sc", 0.5729, 0.7052, 0.748], ["O", 0.6425, 0.9031, 0.4267], ["Sc", 0.7361, 0.355, 0.4904], ["Al", 0.433, 0.9123, 0.5201], ["O", 0.0569, 0.4314, 0.5275], ["Al", 0.1398, 0.1821, 0.4508], ["Al", 0.5723, 0.124, 0.302], ["O", 0.8185, 0.9811, 0.5095], ["Sc", 0.2467, 0.4418, 0.5158], ["Sc", 0.1235, 0.6325, 0.4918], ["Al", 0.8809, 0.6924, 0.5455], ["H", 0.0614, 0.2788, 0.1959], ["H", 0.3823, 0.2279, 0.2535], ["H", 0.0617, 0.8311, 0.2241], ["H", 0.7541, 0.9413, 0.2456], ["H", 0.8989, 0.6042, 0.8406], ["H", 0.1902, 0.0251, 0.9215], ["H", 0.0676, 0.7077, 0.8367], ["H", 0.5112, 0.2569, 0.8437]]}, "definitions": "The barrier for holes is the channel's valence edge less the insulator's, and that for electrons is the insulator's conduction edge less the channel's. By our own rule, the glass's valence edge passes over one filled level for every 20 anions, which in oxides usually puts it 0.2 to 0.7 eV under the highest, and with nitrogen can put it further. Its conduction edge passes over up to as many empty levels that are spread over fewer than ten atoms.", "run_times": ["r²SCAN and HSE06 on the channel in our DFT code, 2 runs (3 to 12 atoms): 22 to 28 s each on 16 vCPUs (AMD EPYC, Intel Xeon).", "melt, quench and vibrations of the glass with PET-MAD, 6 runs (119 atoms): 2,508 to 2,598 s each on 4 vCPUs (AMD EPYC).", "r²SCAN relaxation of the glass in our DFT code, 6 runs (119 atoms): 114 to 399 s each on 16 vCPUs (AMD EPYC).", "levels of the glass in our DFT code, once with HSE06 and twice with dielectric-dependent PBE0, 6 runs (119 atoms): 229 to 362 s each on 16 vCPUs (AMD EPYC).", "melt and quench of the film with PET-MAD, 16 runs (145 atoms): 1,000 to 2,717 s each on 4 vCPUs (AMD EPYC, Intel Xeon).", "relaxation of the sheet on the film with PET-MAD and D3, 16 runs (181 atoms): 473 to 828 s each on 4 vCPUs (AMD EPYC).", "r²SCAN+rVV10 relaxation of the stack in our DFT code, 16 runs (181 atoms): 80 to 136 s each on 16 vCPUs (AMD EPYC, Intel Xeon)."]}